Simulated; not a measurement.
{"property": "hyperfine couplings of a paramagnetic defect, as ESR and ENDOR would see them", "host": "crystalline InGaZnO₄, with Ga and Zn ordered in rows", "formula": "InGaZnO4", "defect": "Li on a site of Zn next to Zn on a site of Ga", "symbol": "Li_Zn–Zn_Ga", "charge": -1, "spin_S": "1/2", "method": "Every coupling is calculated by DFT, and not measured, in the plane-wave PAW program VASP 6.6.1 (a patched build), with the tensors as in Szász, Hornos, Marsman and Gali (Phys. Rev. B 88, 075202). Each is under its method's name: the screened hybrid HSE06; DD-PBE0, an unscreened hybrid with a share of 1/ε∞ = 0.247 of exact exchange (with ε∞ from r²SCAN in our DFT code); the meta-GGA r²SCAN; or the GGA PBEsol. With less exact exchange a trapped carrier tends to spread further. The cell has 168 sites, on r²SCAN's lattice from our DFT code, with the Γ point alone, a cutoff of 435 eV and the PAW files Ga_d_GW, In_d, Li_sv_GW, O and Zn_GW. The starting structure and the spin came from an earlier search over sites, shapes and spins, in r²SCAN and HSE06 in our DFT code. HSE06 relaxed it at that spin, aiming at forces under 0.05 eV/Å. Each method was then made self-consistent at that one structure and spin, from HSE06's orbitals. The contact term includes VASP's perturbative term for the core's polarisation at O, which VASP finds with a GGA's potential in every method. It leaves out the frozen core's polarisation at Ga, In and Zn. The calculation is scalar-relativistic, with no spin–orbit coupling, and so has no g shift and no orbital term. It has no vibrations either. Nuclear spins, moments and abundances are from EasySpin's table, after Stone (IAEA INDC(NDS)-0658 and 0650). For Zn the quadrupole moment is from Stone's later table (INDC(NDS)-0833).", "lab_check": "For nuclei other than transition-metal guests' own, the method passed its check against 73 measured couplings of 45 centres: HSE06's median error in a coupling's size was 7%, with 65 within 30%. DD-PBE0's was 7%, r²SCAN's 10% and PBEsol's 19%. HSE06's median error in 16 measured quadrupole couplings' sizes was 8%, and 58 of 71 centres had the point group of their source's model. Signs weren't checked, and many of the measured values were read from abstracts or from others' tables. Another 8 measured centres have no finished calculation.", "known_error": "In tests in HSE06 on a few centres, the largest coupling of the atom with the most spin changed by up to 7% in a cell twice as large (5 centres, in SiC, AlN, Si₃N₄ and HfO₂), by up to 3% with a higher cutoff and finer grids (9 centres), and by under 1% when relaxed further (10). In the first two of those tests, weaker couplings changed by up to 11% and 6%. All of those were at the Γ point. For five more centres in smaller cells of InGaZnO₄, In₂O₃ and ZnO, three of them at a mean-value point, the higher cutoff and finer grids changed none by over 4%. In narrower gaps the spin reaches further, and the errors are larger: for Se⁺ in Si, in PBEsol, 512 sites on a mesh changed the nearest Si's coupling by about 20%, and a weaker one by over a factor of two. Each PAW file was tested on a few small radicals or free ions, against all-electron X2C in PySCF in the same functional, with the coupling's operator by our own code. Each isotope below has VASP's error in a for the worst test with s-like spin, and for the worst with pure p or d spin, whose a comes from polarisation alone, where there was such a test. Those errors are percentages of the all-electron HSE06 value, and a positive one lies on the side away from zero. With p or d spin, much of r²SCAN's and PBEsol's difference from HSE06 in a is this error in the core's treatment, so b and the atoms' spins compare the functionals more fairly. The field gradients weren't tested in that way. Quadrupole couplings of B, Zn, Ga, Ge and In may be somewhat off. Searching 61 defects again, with three times the random moves, found a lower state at 7 of their 183 stable charges (4%).", "definitions": "Couplings are for H = S·A·I, with the state's whole spin S, and include the sign of the isotope's magnetic moment. The isotropic part a is the contact term. The axial part b is half of the dipolar principal value of largest size, so an axial tensor has a + 2b along its axis and a − b across it. At g = 2, 28.0 MHz splits a line by 1 mT. Vzz is the electric field gradient's principal value of largest size, and η is |Vxx − Vyy|/|Vzz|. In the methods other than HSE06, b and Vzz are from the principal values whose axes lie nearest to HSE06's. An atom's spin is the net spin, in electrons, of all the space that is nearer to it than to any other atom, so a vacancy's is shared among its neighbours. The parts by angular momentum are those within its PAW sphere, which misses much of a diffuse orbital and can take in some of a neighbour's. Places are in Å from the defect's middle. They and the axes are in the Cartesian frame of the primitive cell below. A small v is a vacancy.", "notes": ["The quadrupole coupling of Li may be somewhat too large. "], "structure_in_HSE06": {"in_words": "One Li lies on a 5-fold site of Zn, with 5 O at 1.95 to 2.40 Å. One Zn lies on a 5-fold site of Ga, with 5 O at 1.98 to 2.24 Å. Those two atoms are 3.44 Å apart.", "atoms_as_element_x_y_z_spin": ["Li -0.86 -1.49 -0.04 0.00", "Zn 0.86 1.49 0.04 0.00", "O -0.86 0.45 0.12 0.88", "O -0.89 -1.40 -1.99 0.03", "O 0.86 -2.31 0.42 0.00", "O 2.51 0.44 0.36 0.00", "O -2.60 -2.40 0.27 0.00", "O 0.76 3.45 0.36 0.00", "O 0.82 1.48 -1.96 0.01", "O 0.68 1.40 2.27 0.03", "O -0.80 -1.28 2.35 0.03"]}, "spin_on_all_atoms_by_element": {"HSE06": {"Ga": 0.0, "In": 0.0, "Li": -0.01, "O": 1.01, "Zn": 0.0}, "DD-PBE0": {"Ga": 0.0, "In": 0.0, "Li": -0.01, "O": 1.01, "Zn": 0.0}, "r²SCAN": {"Ga": 0.0, "In": 0.0, "Li": -0.01, "O": 1.0, "Zn": 0.01}, "PBEsol": {"Ga": 0.0, "In": 0.0, "Li": 0.0, "O": 0.97, "Zn": 0.04}}, "isotopes": {"⁶⁷Zn": {"I": "5/2", "γ/2π_MHz/T": 2.669, "Q_barn": 0.122, "natural_abundance_percent": 4.1, "tests_on_radicals": {"with s-like spin": {"all_electron_a_in_HSE06_MHz": 577, "VASP's_error_percent": {"HSE06": -2, "r²SCAN": -1, "PBEsol": 0}}, "VASP's_error_in_b_in_HSE06_percent": 3}}, "⁷Li": {"I": "3/2", "γ/2π_MHz/T": 16.548, "Q_barn": -0.04, "natural_abundance_percent": 92.41, "tests_on_radicals": {"with s-like spin": {"all_electron_a_in_HSE06_MHz": 385, "VASP's_error_percent": {"HSE06": -5, "r²SCAN": -7, "PBEsol": -4}}}}, "¹⁷O": {"I": "5/2", "γ/2π_MHz/T": -5.774, "Q_barn": -0.0256, "natural_abundance_percent": 0.038, "tests_on_radicals": {"with s-like spin": {"all_electron_a_in_HSE06_MHz": -275, "VASP's_error_percent": {"HSE06": 3, "r²SCAN": 15, "PBEsol": 6}}, "with pure p spin": {"all_electron_a_in_HSE06_MHz": -58.8, "VASP's_error_percent": {"HSE06": 5, "r²SCAN": 69, "PBEsol": 19}}, "VASP's_error_in_b_in_HSE06_percent": 2}}, "⁶⁹Ga": {"I": "3/2", "γ/2π_MHz/T": 10.248, "Q_barn": 0.171, "natural_abundance_percent": 60.108, "tests_on_radicals": {"with s-like spin": {"all_electron_a_in_HSE06_MHz": 1783, "VASP's_error_percent": {"HSE06": -1, "r²SCAN": -3, "PBEsol": 0}}, "with pure p spin": {"all_electron_a_in_HSE06_MHz": -310, "VASP's_error_percent": {"HSE06": 22, "r²SCAN": 31, "PBEsol": 5}}, "VASP's_error_in_b_in_HSE06_percent": -2}}, "¹¹⁵In": {"I": "9/2", "γ/2π_MHz/T": 9.386, "Q_barn": 0.77, "natural_abundance_percent": 95.71, "tests_on_radicals": {"with s-like spin": {"all_electron_a_in_HSE06_MHz": 3007, "VASP's_error_percent": {"HSE06": -3, "r²SCAN": 0, "PBEsol": 1}}, "with pure p spin": {"all_electron_a_in_HSE06_MHz": -489, "VASP's_error_percent": {"HSE06": -3, "r²SCAN": 2, "PBEsol": -2}}, "VASP's_error_in_b_in_HSE06_percent": 0}}}, "about_the_shells": "No symmetry was imposed on the runs. The approximate point group has those of the crystal's operations that keep the nearby atoms within 0.07 Å (0.2 Å in a flexible network, if its bonds match), and the main spins and their couplings within 15%, in HSE06 or on a mesh if one was run. Spins and tensors are averaged over it, since the supercell and its k-point often have less symmetry than the defect. Where they split like nuclei by more than that, the group found is too low. A shell is the nuclei of one element that lie about as far from the defect's middle and whose principal values match within about 5% of the largest, by symmetry or by chance. Its values are their mean, and its place, neighbours and axis are those of one of them. Only the defect's own atoms, those with the most spin and the most strongly coupled are given, and none that lies nearly as close to the defect's image in the next cell. The values are for one frozen structure, whose spin can be gathered on fewer atoms than ESR finds. A real centre that hops or tunnels between like distortions shows their average, and one on another of the host's sites may differ.", "approximate_point_group": "C1", "shells": [{"nucleus": "⁶⁷Zn", "count": 1, "role": "the defect's own", "place_Å": "0.86 1.49 0.04", "from_the_nearest_atom_with_the_most_spin_Å": 2.01, "neighbours": "5 O at 1.98 to 2.24 Å", "spin_on_each_atom": {"HSE06": -0.003, "DD-PBE0": -0.003, "r²SCAN": -0.001, "PBEsol": 0.003}, "spin_in_its_sphere_in_HSE06": {"s": -0.004, "p": -0.006, "d": 0.006}, "isotropic_a_MHz": {"HSE06": -15.2, "DD-PBE0": -15.1, "r²SCAN": -15.6, "PBEsol": -15.1}, "axial_b_MHz": {"HSE06": -0.62, "DD-PBE0": -0.63, "r²SCAN": -0.84, "PBEsol": -1.17}, "principal_values_in_HSE06_MHz": [-16.5, -14.7, -14.5], "axis_of_b_in_HSE06": "-0.54 0.84 -0.02", "quadrupole_coupling_eQVzz/h_MHz": {"HSE06": 7.11, "DD-PBE0": 7.15, "r²SCAN": 6.47, "PBEsol": 4.74}, "η_in_HSE06": 0.44}, {"nucleus": "⁷Li", "count": 1, "role": "the defect's own", "place_Å": "-0.86 -1.49 -0.04", "from_the_nearest_atom_with_the_most_spin_Å": 1.95, "neighbours": "4 O at 1.95 to 1.99 Å", "spin_on_each_atom": {"HSE06": -0.005, "DD-PBE0": -0.005, "r²SCAN": -0.006, "PBEsol": -0.004}, "spin_in_its_sphere_in_HSE06": {"p": -0.001}, "isotropic_a_MHz": {"HSE06": -3.56, "DD-PBE0": -3.57, "PBEsol": -2.65}, "axial_b_MHz": {"HSE06": 2.95, "DD-PBE0": 2.95, "r²SCAN": 2.65, "PBEsol": 2.1}, "principal_values_in_HSE06_MHz": [-7.04, -5.98, 2.33], "axis_of_b_in_HSE06": "0.00 1.00 0.05", "quadrupole_coupling_eQVzz/h_MHz": {"HSE06": -0.07, "DD-PBE0": -0.07, "r²SCAN": -0.06, "PBEsol": -0.03}}, {"nucleus": "¹⁷O", "count": 1, "role": "the one with the most spin in HSE06", "place_Å": "-0.86 0.45 0.12", "neighbours": "1 Li at 1.95 Å and 2 Zn at 1.97 to 2.01 Å", "spin_on_each_atom": {"HSE06": 0.877, "DD-PBE0": 0.877, "r²SCAN": 0.807, "PBEsol": 0.647}, "spin_in_its_sphere_in_HSE06": {"s": 0.013, "p": 0.696}, "isotropic_a_MHz": {"HSE06": -49.1, "DD-PBE0": -49.0, "r²SCAN": -101, "PBEsol": -26.9}, "core's_part_of_a_in_HSE06_MHz": 111, "axial_b_MHz": {"HSE06": -130, "DD-PBE0": -130, "r²SCAN": -121, "PBEsol": -95.2}, "principal_values_in_HSE06_MHz": [-308, 81.3, 79.5], "axis_of_b_in_HSE06": "0.03 0.04 1.00", "quadrupole_coupling_eQVzz/h_MHz": {"HSE06": -15.0, "DD-PBE0": -15.0, "r²SCAN": -13.6, "PBEsol": -10.2}, "η_in_HSE06": 0.22}, {"nucleus": "⁶⁹Ga", "count": 1, "place_Å": "-0.83 0.52 2.77", "from_the_nearest_atom_with_the_most_spin_Å": 2.65, "neighbours": "4 O at 1.83 to 1.88 Å", "spin_on_each_atom": {"HSE06": -0.003, "DD-PBE0": -0.002, "r²SCAN": -0.004, "PBEsol": -0.002}, "spin_in_its_sphere_in_HSE06": {"s": -0.002, "p": -0.004, "d": 0.001}, "isotropic_a_MHz": {"HSE06": -38.7, "DD-PBE0": -38.6, "r²SCAN": -40.7, "PBEsol": -29.1}, "axial_b_MHz": {"HSE06": 0.29, "DD-PBE0": 0.29, "r²SCAN": 0.25, "PBEsol": 0.28}, "principal_values_in_HSE06_MHz": [-39.1, -38.9, -38.1], "axis_of_b_in_HSE06": "0.42 -0.05 0.90", "quadrupole_coupling_eQVzz/h_MHz": {"HSE06": 13.0, "DD-PBE0": 13.0, "r²SCAN": 12.3, "PBEsol": 11.4}, "η_in_HSE06": 0.75}, {"nucleus": "¹¹⁵In", "count": 1, "place_Å": "-0.85 0.50 -2.99", "from_the_nearest_atom_with_the_most_spin_Å": 3.11, "neighbours": "6 O at 2.14 to 2.25 Å", "spin_on_each_atom": {"HSE06": -0.002, "DD-PBE0": -0.002, "r²SCAN": -0.002, "PBEsol": -0.002}, "spin_in_its_sphere_in_HSE06": {"s": -0.001, "p": -0.002}, "isotropic_a_MHz": {"HSE06": -21.1, "DD-PBE0": -20.6, "r²SCAN": -20.2, "PBEsol": -18.8}, "axial_b_MHz": {"HSE06": -0.44, "DD-PBE0": -0.43, "r²SCAN": -0.47, "PBEsol": -0.23}, "principal_values_in_HSE06_MHz": [-21.9, -20.7, -20.6], "axis_of_b_in_HSE06": "0.03 -0.27 0.96", "quadrupole_coupling_eQVzz/h_MHz": {"HSE06": 193, "DD-PBE0": 193, "r²SCAN": 185, "PBEsol": 190}, "η_in_HSE06": 0.45}, {"nucleus": "⁶⁷Zn", "count": 1, "place_Å": "-2.55 1.47 -0.02", "from_the_nearest_atom_with_the_most_spin_Å": 1.97, "neighbours": "4 O at 1.97 to 1.99 Å", "spin_on_each_atom": {"HSE06": 0.0, "DD-PBE0": 0.0, "r²SCAN": 0.005, "PBEsol": 0.013}, "spin_in_its_sphere_in_HSE06": {"s": -0.005, "p": -0.006, "d": 0.009}, "isotropic_a_MHz": {"HSE06": -19.0, "DD-PBE0": -18.8, "r²SCAN": -20.1, "PBEsol": -19.0}, "axial_b_MHz": {"HSE06": -1.07, "DD-PBE0": -1.08, "r²SCAN": -1.6, "PBEsol": -2.33}, "principal_values_in_HSE06_MHz": [-21.1, -18.1, -17.8], "axis_of_b_in_HSE06": "0.54 0.84 -0.04", "quadrupole_coupling_eQVzz/h_MHz": {"HSE06": -3.99, "DD-PBE0": -4.0, "r²SCAN": -4.01, "PBEsol": -3.63}, "η_in_HSE06": 0.55}, {"nucleus": "¹⁷O", "count": 1, "place_Å": "-0.89 -1.40 -1.99", "from_the_nearest_atom_with_the_most_spin_Å": 2.81, "neighbours": "1 Li at 1.95 Å and 3 In at 2.12 to 2.14 Å", "spin_on_each_atom": {"HSE06": 0.029, "DD-PBE0": 0.028, "r²SCAN": 0.042, "PBEsol": 0.059}, "spin_in_its_sphere_in_HSE06": {"s": 0.001, "p": 0.026}, "isotropic_a_MHz": {"HSE06": -7.7, "DD-PBE0": -7.69, "r²SCAN": -9.84, "PBEsol": -5.93}, "core's_part_of_a_in_HSE06_MHz": 4.26, "axial_b_MHz": {"HSE06": -5.37, "DD-PBE0": -5.33, "r²SCAN": -7.49, "PBEsol": -9.51}, "principal_values_in_HSE06_MHz": [-18.4, -2.43, -2.24], "axis_of_b_in_HSE06": "0.00 0.75 0.67", "quadrupole_coupling_eQVzz/h_MHz": {"HSE06": 2.83, "DD-PBE0": 2.84, "r²SCAN": 2.75, "PBEsol": 2.53}, "η_in_HSE06": 0.16}, {"nucleus": "¹⁷O", "count": 1, "place_Å": "-0.80 -1.28 2.35", "from_the_nearest_atom_with_the_most_spin_Å": 2.83, "neighbours": "2 Ga at 1.85 to 1.90 Å and 1 Zn at 1.99 Å", "spin_on_each_atom": {"HSE06": 0.025, "DD-PBE0": 0.025, "r²SCAN": 0.035, "PBEsol": 0.043}, "spin_in_its_sphere_in_HSE06": {"s": 0.001, "p": 0.023}, "isotropic_a_MHz": {"HSE06": -4.5, "DD-PBE0": -4.46, "r²SCAN": -5.59, "PBEsol": -2.55}, "core's_part_of_a_in_HSE06_MHz": 3.88, "axial_b_MHz": {"HSE06": -5.08, "DD-PBE0": -5.08, "r²SCAN": -6.7, "PBEsol": -7.37}, "principal_values_in_HSE06_MHz": [-14.7, 0.8, 0.37], "axis_of_b_in_HSE06": "0.02 -0.64 0.77", "quadrupole_coupling_eQVzz/h_MHz": {"HSE06": 5.85, "DD-PBE0": 5.85, "r²SCAN": 5.6, "PBEsol": 5.46}, "η_in_HSE06": 0.59}], "agreement_between_methods": {"about": "Each is against HSE06. The overlap is 1 − Σ|s − s′|/Σ(|s| + |s′|) over all atoms, and is 1 where their spins are the same. The counts and the mean are over the shells above that have a principal value of 5 MHz or more in HSE06, and the mean is of the changes' sizes, in the principal value whose axis lies nearest to that of HSE06's largest. DD-PBE0 has nearly HSE06's share of exact exchange in this host, so their agreement is little test.", "DD-PBE0": {"overlap_of_the_atoms'_spins": 1.0, "shells_with_the_same_sign_of_a": "8 of 8", "same_strongest_shell": true, "mean_change_in_the_largest_principal_value_percent": 1}, "r²SCAN": {"overlap_of_the_atoms'_spins": 0.93, "shells_with_the_same_sign_of_a": "7 of 7", "same_strongest_shell": true, "mean_change_in_the_largest_principal_value_percent": 14}, "PBEsol": {"overlap_of_the_atoms'_spins": 0.76, "shells_with_the_same_sign_of_a": "8 of 8", "same_strongest_shell": true, "mean_change_in_the_largest_principal_value_percent": 20}}, "host_crystal": {"space_group": "P2/m", "primitive_cell_Å": ["6.6346 0.0248 0.0275", "-1.6479 2.8543 0.0000", "1.6985 0.9806 8.6074"], "supercell_matrix": [[-2, -3, 1], [0, 3, -1], [-1, -3, -1]], "nearest_image_Å": 13.2}, "run_times": ["a rough start in PBEsol or PBEsol+U, an HSE06 relaxation, and the couplings in HSE06 and then in the three other methods, in VASP (168 atoms): 6,925 s on 32 vCPUs (AMD EPYC)."]}